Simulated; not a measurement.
{"formula": "C3H18ClLaNO13P3", "space_group": "Cc", "property": "relaxed structure and formation energy", "method": {"name": "r²SCAN+rVV10", "program": "dft", "known_error": "On molecular and organic crystals with hydrogen in our tests, none with a Hubbard U, it put 14 formation energies 0.1 eV per atom below their measured enthalpies, and made volumes 5% too small, on average. Its competing phases and elements may have used any of our builds. Put on one zero, their energies agreed within 0.13 meV per atom in nine of ten, but about one magnetic run in fifty ended in another state."}, "notes": ["The hull is built from a list of measured and predicted phases of these elements, in the same method. Most of those were relaxed by a learned potential and then loosely by DFT, which in a few left the potential's cell as it was.", "The formation energy leaves out zero-point energy, which matters with so much hydrogen, and in our tests those of compounds rich in N–H bonds lay 0.06 to 0.19 eV per atom below their measured enthalpies.", "An organic compound can lie far above the hull and still keep, since its bonds change only over high barriers.", "The groups are judged by their atoms' distances, and leave out bonds to metals.", "A label such as H1 counts that element's sites, in the structure's order.", "Our list of phases has no other structure of this formula, so none was compared.", "The gap in r²SCAN+rVV10 is typically 20 to 30% too narrow, by our tests."], "values": {"formation_energy_eV_per_atom": -1.294, "energy_above_hull_meV_per_atom": 104, "cohesive_energy_eV_per_atom": 4.37, "band_gap_eV": 6.12, "gap_is_direct": false, "least_direct_gap_eV": 6.17, "density_g_per_cm3": 2.38, "volume_Å3_per_atom": 9.48, "magnetic_order": "none", "covalent_groups_of_non_metals_per_formula_unit": {"C3H10NO9P3": 1, "H2O": 4}, "dimensions_of_bonding": 2, "is_polar": true, "nearest_neighbours_Å": {"H–O": 0.97, "N–H": 1.04, "H–C": 1.09, "P–O": 1.5, "H–Cl": 1.97, "La–O": 2.45}, "neighbours": {"N": "1 H at 1.04 Å and 3 C (2 at 1.50 and 1 at 1.51 Å)", "H1": "1 N at 1.04 Å, facing 1 O at 2.16 Å (N–H···O 144°)", "H2, H3, H8, H14, H16 and H17": "1 C at 1.09 Å", "H4 and H6": "1 O at 0.97 Å, facing 1 Cl at 2.29 to 2.43 Å (O–H···Cl 134 to 164°)", "H5 and H9": "1 O at 0.98 to 0.99 Å, facing 1 Cl at 2.03 to 2.12 Å (O–H···Cl 162 to 174°)", "H7, H15 and H18": "1 O at 0.97 to 0.98 Å, facing 1 O at 1.88 to 1.97 Å (O–H···O 168 to 172°)", "H10": "1 O at 0.97 Å, facing 1 O at 2.03 Å (O–H···O 160°)", "H11 and H13": "1 O at 0.99 to 1.04 Å, facing 1 O at 1.51 to 1.70 Å (O–H···O 171 to 174°)", "H12": "1 O at 1.00 Å, facing 1 Cl at 1.97 Å (O–H···Cl 176°)", "La": "8 O at 2.45 to 2.66 Å [LaO₈ triangular dodecahedron]", "C1, C2 and C3": "2 H at 1.09 Å (108 to 109° apart), 1 N at 1.50 to 1.51 Å and 1 P at 1.83 Å (N–C–P 112 to 118°)", "P1, P2 and P3": "3 O at 1.50 to 1.59 Å and 1 C at 1.83 Å", "O1 and O13": "2 H at 0.97 to 0.98 Å (103 to 106° apart) and 1 La at 2.54 to 2.66 Å", "O2, O4, O6, O7, O11 and O12": "1 P at 1.50 to 1.51 Å and 1 La at 2.45 to 2.48 Å", "O3 and O8": "2 H at 0.97 to 0.99 Å (105 to 107° apart)", "O5, O9 and O10": "1 H at 0.99 to 1.04 Å and 1 P at 1.58 to 1.59 Å", "Cl": "1 H at 1.97 Å"}, "lowest_mixture_of_other_formulas": [{"formula": "(H3PO4)2·H2O", "space_group": "P2_1/c", "share_of_atoms": 0.475, "formation_energy_eV_per_atom": -1.559, "structure_is_from": "the Materials Project"}, {"formula": "CH4", "space_group": "I-43m", "share_of_atoms": 0.188, "formation_energy_eV_per_atom": -0.258, "structure_is_from": "the Materials Project"}, {"formula": "NH4Cl", "space_group": "P-43m", "share_of_atoms": 0.15, "formation_energy_eV_per_atom": -0.706, "structure_is_from": "the Materials Project"}, {"formula": "LaPO4", "space_group": "P2_1/c", "share_of_atoms": 0.15, "formation_energy_eV_per_atom": -3.352, "structure_is_from": "the Materials Project"}, {"formula": "C", "share_of_atoms": 0.037}], "energy_above_that_mixture_meV_per_atom": 104}, "measured": ["Measured at 150 K: a = 11.351 Å, b = 17.596 Å, c = 8.701 Å and β = 115.43° (Bazaga-García et al., Inorganic Chemistry, 2016; COD 4347748). The relaxed volume is 3.3% smaller. In the measured cell, the relaxed fractional coordinates put every atom but H within 0.16 Å of its measured place, and every H within 0.65 Å. A measured place of H is often rough, above all where it was found with X-rays, which hardly see H and put it too near the atom that it is bonded to.", "Measured: volume 9.81 Å³/atom (150 K, diffraction)."], "structure": {"cell": {"a": 11.253, "b": 17.229, "c": 8.625, "beta": 114.84}, "sites": [["N", "4a", 0.0019, 0.1557, 0.0007], ["H", "4a", 0.0462, 0.1993, 0.089], ["H", "4a", 0.0651, 0.0704, 0.1915], ["H", "4a", 0.0527, 0.0843, 0.8384], ["H", "4a", 0.0715, 0.4206, 0.7055], ["H", "4a", 0.0557, 0.4699, 0.3494], ["H", "4a", 0.0306, 0.428, 0.1779], ["H", "4a", 0.0908, 0.1035, 0.5049], ["H", "4a", 0.1794, 0.1001, 0.0446], ["H", "4a", 0.1771, 0.3207, 0.986], ["H", "4a", 0.2181, 0.091, 0.6692], ["H", "4a", 0.2553, 0.0384, 0.4689], ["H", "4a", 0.2888, 0.5046, 0.682], ["H", "4a", 0.3494, 0.1013, 0.3538], ["H", "4a", 0.3041, 0.355, 0.3216], ["H", "4a", 0.3728, 0.0117, 0.9701], ["H", "4a", 0.4048, 0.3028, 0.2465], ["H", "4a", 0.4278, 0.4558, 0.5038], ["H", "4a", 0.4428, 0.1202, 0.1718], ["La", "4a", 0.0194, 0.2966, 0.4153], ["C", "4a", 0.0999, 0.1278, 0.9373], ["C", "4a", 0.3817, 0.312, 0.3554], ["C", "4a", 0.4715, 0.4089, 0.5953], ["P", "4a", 0.1693, 0.2065, 0.8599], ["P", "4a", 0.3272, 0.2211, 0.4136], ["P", "4a", 0.3659, 0.3877, 0.7039], ["O", "4a", 0.0065, 0.4277, 0.274], ["O", "4a", 0.0698, 0.2401, 0.6963], ["O", "4a", 0.1579, 0.0651, 0.5659], ["O", "4a", 0.18, 0.2227, 0.3504], ["O", "4a", 0.205, 0.266, 0.0122], ["O", "4a", 0.234, 0.3606, 0.578], ["O", "4a", 0.2905, 0.1724, 0.8551], ["O", "4a", 0.3062, 0.0255, 0.4022], ["O", "4a", 0.3577, 0.4726, 0.7705], ["O", "4a", 0.3641, 0.1554, 0.3128], ["O", "4a", 0.4092, 0.2126, 0.6026], ["O", "4a", 0.439, 0.3392, 0.8601], ["O", "4a", 0.4891, 0.0941, 0.1128], ["Cl", "4a", 0.1447, 0.4347, 0.0123]], "relaxed_in": "r²SCAN+rVV10", "before_relaxation": {"source": "a measured one from the Crystallography Open Database", "space_group": "Cc", "cell": {"a": 11.351, "b": 17.596, "c": 8.701, "beta": 115.43}, "sites": [["N", "4a", 0, 0.1592, 0], ["H", "4a", 0.0368, 0.2029, 0.0683], ["H", "4a", 0.0521, 0.0733, 0.1744], ["H", "4a", 0.0559, 0.0954, 0.8424], ["H", "4a", 0.0562, 0.4355, 0.6762], ["H", "4a", 0.0686, 0.4621, 0.3654], ["H", "4a", 0.0707, 0.4103, 0.2239], ["H", "4a", 0.1022, 0.1064, 0.5114], ["H", "4a", 0.1703, 0.1047, 0.0301], ["H", "4a", 0.1794, 0.3167, 0.9884], ["H", "4a", 0.226, 0.0665, 0.686], ["H", "4a", 0.2667, 0.0494, 0.4452], ["H", "4a", 0.2908, 0.4992, 0.6781], ["H", "4a", 0.3056, 0.1265, 0.347], ["H", "4a", 0.3099, 0.346, 0.3187], ["H", "4a", 0.3703, 0.012, 0.9702], ["H", "4a", 0.4017, 0.2972, 0.2586], ["H", "4a", 0.425, 0.4457, 0.505], ["H", "4a", 0.4475, 0.1207, 0.1809], ["La", "4a", 0.0191, 0.2958, 0.4167], ["C", "4a", 0.099, 0.1319, 0.9367], ["C", "4a", 0.3811, 0.3079, 0.3561], ["C", "4a", 0.4686, 0.4054, 0.59], ["P", "4a", 0.1685, 0.2095, 0.8626], ["P", "4a", 0.3248, 0.2207, 0.4162], ["P", "4a", 0.3659, 0.3849, 0.7007], ["O", "4a", 0.0119, 0.425, 0.2778], ["O", "4a", 0.0719, 0.2396, 0.6948], ["O", "4a", 0.1583, 0.0616, 0.5676], ["O", "4a", 0.1784, 0.2238, 0.3504], ["O", "4a", 0.1948, 0.269, 0.0083], ["O", "4a", 0.2345, 0.3578, 0.5757], ["O", "4a", 0.2933, 0.1784, 0.8695], ["O", "4a", 0.3053, 0.022, 0.4008], ["O", "4a", 0.3584, 0.4681, 0.7655], ["O", "4a", 0.3614, 0.1563, 0.3162], ["O", "4a", 0.4055, 0.2121, 0.6038], ["O", "4a", 0.4406, 0.3376, 0.8552], ["O", "4a", 0.4933, 0.0962, 0.1122], ["Cl", "4a", 0.1469, 0.4359, 0.0118]]}}, "notes_on_the_results": {"notes": ["DFT reaches this structure both by itself and after a learned potential has taken the relaxation's first steps. No distortion of lower symmetry was looked for, except any that an order of spins or orbitals brings, so the crystal may be unstable against one.", "Through its 8 O, La shares corners with 6 P. Through its 3 O, each P shares corners with 2 La. That count leaves out N, C and Cl.", "The strongest bonds, judged by their lengths, form layers, separate H₂O groups and single Cl atoms, and the shortest contact between those is H–O at 1.51 Å. Between atoms other than H it is O–O at 2.54 Å.", "The formation energy is relative to N₂ molecules, H₂ molecules, double hcp La, graphite, black P (measured enthalpies usually start from red P or else from white P, which lies higher), O₂ molecules and Cl₂ molecules.", "The relaxed crystal is itself among the listed phases, and the Materials Project or the COD lists a sample in its space group.", "No moments survive from a start with parallel spins.", "The band gap is indirect, from the zone-boundary point k = (0, 1, 0) to Γ. The least direct gap lies at the zone-boundary point k = (0, 1, 0). Here k is in the reciprocal axes of the conventional cell."]}, "run_times": {"relaxation_and_ground_state": ["The learned potential PET-MAD, first guess at the structure, which DFT may not use (80 atoms): 32 s on 4 vCPUs (Intel Xeon).", "r²SCAN+rVV10 single point, 2 runs (80 atoms, spin-polarised): 24 s (18 k-points) and 24 s (16 k-points) on 16 vCPUs (AMD EPYC).", "r²SCAN+rVV10 relaxation, 3 runs (80 atoms): from 36 s (60 k-points, 2 steps) to 57 s (18 k-points, 11 steps) on 16 vCPUs (AMD EPYC), summing to 2.2 min.", "r²SCAN+rVV10 single point with band energies, 2 runs (80 atoms, 16 k-points): 22 s (bands at 10 k-points) and 46 s (bands at 45 k-points) on 16 vCPUs (AMD EPYC).", "Together these used 68 vCPU-minutes."]}}